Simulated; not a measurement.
{"formula": "K2NaAlH6", "space_group": "Fm-3m", "property": "electric field gradients and quadrupole couplings", "method": {"name": "r²SCAN", "program": "dft", "known_error": "In our tests on 74 crystals, 83 quadrupole couplings of various elements lay typically 10% from the measured ones, and within 25% four times in five, though small ones can be far off."}, "notes": ["The gradients are for atoms at rest. Vzz is the tensor's principal value of largest size. A coupling is the size of eQVzz/h, for the isotope's tabulated quadrupole moment Q (Stone, IAEA, INDC(NDS)-0833, 2021).", "Our tests had no ²H.", "The remaining notes are on the crystal's structure and ground state.", "The gap in r²SCAN is typically 20 to 30% too narrow, by our tests."], "structure": {"cell": {"a": 8.043}, "sites": [["K", "8c", 0.25, 0.25, 0.25], ["Na", "4a", 0, 0, 0], ["Al", "4b", 0.5, 0.5, 0.5], ["H", "24e", 0.2807, 0, 0]], "relaxed_in": "r²SCAN", "starting_structure": "a calculated one from the Materials Project"}, "values": {"sites": {"K": {"Vzz_1e21_V_per_m2": 0.0}, "Na": {"Vzz_1e21_V_per_m2": 0.0}, "Al": {"Vzz_1e21_V_per_m2": 0.0}, "H": {"Vzz_1e21_V_per_m2": 0.65, "asymmetry": 0.0, "Vzz_axis": "along ⟨100⟩ (towards a neighbouring Al)", "isotope": "2H", "quadrupole_coupling_size_MHz": 0.045, "highest_NQR_line_MHz": 0.034}}}, "ground_state": {"method": "r²SCAN", "program": "dft", "energy_above_hull_meV_per_atom": 0, "magnetic_order": "none"}, "notes_on_the_results": {"notes": ["Among the atoms of H, Vzz lies along 3 different directions."]}, "run_times": {"this_property": ["r²SCAN single point with electric field gradients (10 atoms, 7×7×7 k-mesh): 3 s on 4 vCPUs (AMD EPYC)."]}}